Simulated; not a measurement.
{"formula": "NbV5C3", "space_group": "C2/m", "property": "orbital make-up of the electronic states", "method": {"name": "r²SCAN, with Löwdin's projections of the states", "program": "our DFT code", "known_error": "In our tests on 61 crystals, our DFT code and VASP agreed within 0.05 eV on a centre and 1 point on a share nine times in ten, but another choice of orbitals often changes a share by 10 to 60% of itself, and typically moves a centre by 0.1 eV, or by 0.3 for an early metal's d and 0.7 for a metal's p."}, "notes": ["Our DFT code projects the states on free atoms' orbitals, made orthogonal by Löwdin's method, and our own script averages over energy, so counts and shares are approximate.", "A shell's centre is the mean energy of the middle 80% of its filled states, over all its element's atoms, and its marks are the means around their 10% and 90% points. Its count includes its share of the bonds, so a formally empty shell has one too.", "Energies are from the Fermi level, and states are counted down to −17 eV. A shell may have gaps between its marks, so its centre is a mean and needn't be a level. Weight in a distant band can pull a mark far out, and the centre too.", "Densities of states are of both spins, and are converged to about 5%, except beside narrow peaks and in dips. Those at the Fermi level are averaged over about 0.1 eV, so beside a steep edge they take in its tail.", "The rest of the states lies in shells that aren't named, such as most elements' outer s, or in no orbital, as between the atoms. Most metals' empty p shells aren't projected on, so their neighbours' counts and shares take in part of that weight."], "values": {"filled_shells": {"Nb 4d": {"electrons_per_atom": 4.2, "centre_eV": -3.15, "lower_mark_eV": null, "upper_mark_eV": -0.9}, "V 3d": {"electrons_per_atom": 3.8, "centre_eV": -2.35, "lower_mark_eV": -6.0, "upper_mark_eV": -0.5}, "C 2p": {"electrons_per_atom": 3.3, "centre_eV": -4.55, "lower_mark_eV": -6.0, "upper_mark_eV": -2.9}}, "states_at_the_fermi_level_per_eV_per_atom": 0.65, "mean_states_per_eV_per_atom_in_ranges_from_the_fermi_level": {"−1.5 to 0 eV": 0.59, "−0.3 to 0 eV": 0.56, "0 to 0.3 eV": 0.74, "0 to 1.5 eV": 1.0}, "shares_at_the_fermi_level_percent": {"V 3d": 85, "Nb 4d": 9, "C 2p": 3, "the rest": 3}, "states_at_the_fermi_level_per_eV_per_atom_of_its_element": {"Nb 4d": 0.53, "V 3d": 0.99, "C 2p": 0.062}}, "structure": {"cell": {"a": 9.206, "b": 6.662, "c": 7.55, "beta": 115.48}, "sites": [["Nb", "4i", 0.1049, 0, 0.3065], ["V", "4g", 0, 0.2999, 0], ["V", "4i", 0.2366, 0, 0.0288], ["V", "4i", 0.4298, 0, 0.6349], ["V", "8j", 0.1637, 0.2017, 0.6767], ["C", "2a", 0, 0, 0], ["C", "2c", 0, 0, 0.5], ["C", "4i", 0.3336, 0, 0.834], ["C", "4i", 0.345, 0, 0.3326]], "relaxed_in": "r²SCAN", "starting_structure": "a calculated one from the Alexandria database"}, "ground_state": {"method": "r²SCAN", "program": "our DFT code", "energy_above_hull_meV_per_atom": 106, "magnetic_order": "none"}, "notes_on_the_results": {"notes": ["Part of Nb 4d lies far down, among the s bands, which pull its lower mark down to −8.0 eV, so that isn't given as a value.", "Within 1.5 eV of the Fermi level the density of states, per eV and atom and averaged over about 0.1 eV, is highest (1.26) at +1.00 eV. Within 1.5 eV of the Fermi level it is lowest (0.49) at −0.60 eV."]}, "run_times": {"this_property": ["Our DFT code, r²SCAN single point with density of states (18 atoms, 245 k-points, 1,690-point k-mesh for the density of states): 68 s on 16 vCPUs (AMD EPYC)."]}}